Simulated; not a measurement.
{"formula": "RbWBr6", "space_group": "C2/c", "property": "magnetic ground state among collinear orders", "method": {"name": "r²SCAN+U+rVV10 (U = 3 eV on W)", "program": "dft", "known_error": "On oxides and halides with a U in our tests, it told rightly whether a magnet has a net moment or is an antiferromagnet in 158 of 184, missed measured ordered moments by 0.3 μB on average, and gave an order to 10 of 11 that really have none. Its competing phases and elements may have used any of our builds. Put on one zero, their energies agreed within 0.13 meV per atom in nine of ten, but about one magnetic run in fifty ended in another state."}, "notes": ["The moments are spins alone, and a site's is that within a sphere whose radius is about 0.4 of its atom's shortest bond. That holds only a third to three quarters of a 4d or 5d ion's spin.", "The values with spin–orbit coupling rest on a further run, with no atom moved and the spins started along c. All the others leave it out.", "The magnetic orders were compared without spin–orbit coupling, which is strong on W, and can change which is lowest."], "caution": "Some of these results are doubtful; see the notes after them.", "structure": {"cell": {"a": 12.279, "b": 6.532, "c": 12.557, "beta": 101.43}, "sites": [["Rb", "4e", 0, 0.0852, 0.25], ["W", "4c", 0.25, 0.25, 0], ["Br", "8f", 0.0753, 0.4017, 0.8952], ["Br", "8f", 0.1462, 0.0665, 0.5331], ["Br", "8f", 0.211, 0.4076, 0.1711]], "relaxed_in": "r²SCAN+U+rVV10 (U = 3 eV on W)", "starting_structure": "a guess, made by putting other elements into another crystal's structure, and relaxing or resizing it with learned potentials"}, "values": {"magnetic_order": "ferromagnetic", "kind_of_order_is_decided_in_this_method": false, "net_moment_μB_per_formula_unit": 1.0, "magnetisation_T": 0.047, "site_moments_μB": {"W": 0.77}, "with_spin_orbit": {"sizes_of_spin_moments_μB": {"W": 0.75}, "net_spin_moment_μB_per_formula_unit": 0.97}, "without_it_on_the_same_k_points": {"sizes_of_spin_moments_μB": {"W": 0.77}, "net_spin_moment_μB_per_formula_unit": 1.0}, "list_of_orders": [{"order": "spins opposed in none of the W–W pairs at 6.53 Å, all at 6.95 Å and all at 7.08 Å", "energy_meV_per_magnetic_atom": -0.3}, {"order": "spins opposed in none of the W–W pairs at 6.53 Å, all at 6.95 Å and half at 7.08 Å", "energy_meV_per_magnetic_atom": -0.1}, {"order": "spins opposed in none of the W–W pairs at 6.53 Å, none at 6.95 Å and all at 7.08 Å", "energy_meV_per_magnetic_atom": -0.1}, {"order": "spins opposed in none of the W–W pairs at 6.53 Å, all at 6.95 Å and none at 7.08 Å", "energy_meV_per_magnetic_atom": -0.1}, {"order": "parallel spins", "energy_meV_per_magnetic_atom": 0}, {"order": "spins opposed in all of the W–W pairs at 6.53 Å, half at 6.95 Å and half at 7.08 Å", "energy_meV_per_magnetic_atom": 0.4}]}, "ground_state": {"method": "r²SCAN+U+rVV10", "program": "dft", "energy_above_hull_meV_per_atom": 2}, "notes_on_the_results": {"notes": ["By their coarse meshes of k-points, the list's energies can be several meV off.", "The lowest orders that were compared lie within 1 meV per magnetic atom of each other, so in this method the crystal would order only below about 10 K, if at all, unless other pairs of spins couple more strongly.", "The magnetic order is undecided, since the lowest states are too close to rank with confidence. One of them has opposed spins and no net moment, and the values are for another.", "No state is clearly lower than this one, of those found from nine collinear starts. The list's distances and energies, per W, are from rougher runs with fewer k-points, on the structure relaxed from parallel spins. With the two compared states relaxed and with the full k-points, the lowest of them lies 0.1 meV per W below this state, which is too little to count. The gap depends on the order: in r²SCAN+U+rVV10 and on the same k-points, another state, with opposed spins and no net moment, has a gap that is 0.20 eV wider. In the rougher runs, an opposed order at −0.3 meV per W has a gap in r²SCAN+U+rVV10 that is 0.29 eV wider than parallel spins'. The list leaves out further states, from 0.0 up.", "The electrons with a U may settle in several states, and this is the lowest that a search found in this cell.", "The gap in r²SCAN+U+rVV10 may be too narrow, but a U on Mo or W can also open a gap in a crystal that is really a metal."]}}